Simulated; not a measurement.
{"formula": "Sr2Pb2HoCu3O8", "space_group": "P4/mmm", "property": "band gap and magnetic moments under pressure", "method": {"name": "r²SCAN, from cells of slightly less and more volume with the shape and atoms relaxed, at 0 K", "program": "our DFT code", "known_error": "In our tests of r²SCAN on nine mostly stiff crystals without moments, the gap's dE/d ln V was on average 1.0 eV from the measured one and its dE/dP 7 meV per GPa, though a soft crystal's error per GPa can be many times that, and those tests say nothing of a magnet's slopes; none of those tests used our PAW files with 4f in the core."}, "notes": ["With 4f held in the core, the band edges are those of the other electrons, and the real crystal may have a 4f level between them.", "The slopes leave out spin–orbit coupling, which can change them.", "The remaining notes are on the crystal's structure and ground state.", "A real form can lie above another if it is made at high pressure or temperature. DFT can also misrank two forms, as r²SCAN puts rutile above anatase, and hcp Co above bcc.", "Ho is calculated as trivalent, with its 4f electrons held in the core, so their moment and levels are left out. Its PAW file is pslibrary's, regenerated with an added f projector that was set by agreement with VASP.", "r²SCAN binds monovalent Cu in oxides too weakly against divalent Cu and the metal, by about 0.1 eV for each Cu atom in our test against measurement. So it makes Cu₂O unstable against CuO and Cu, though the real one is stable.", "The ground state's values with spin–orbit coupling are our DFT code's without it, plus the changes that VASP finds in r²SCAN, since our DFT code can't add it with our PAW files that hold 4f electrons in the core.", "r²SCAN can choose the wrong magnetic order, or give one to a crystal that really has none."], "caution": "Some of these results are doubtful; see the notes after them.", "values": {"gap_slope_with_pressure_meV_per_GPa": -1.6, "gap_slope_with_log_volume_eV": 0.18, "least_direct_gap_slope_with_log_volume_eV": null, "log_moment_slope_with_log_volume": 0.28, "hydrostatic_bulk_modulus_GPa": 114}, "structure": {"cell": {"a": 3.797, "c": 15.761}, "sites": [["Sr", "2g", 0, 0, 0.2196], ["Pb", "2h", 0.5, 0.5, 0.3867], ["Ho", "1a", 0, 0, 0], ["Cu", "1b", 0, 0, 0.5], ["Cu", "2h", 0.5, 0.5, 0.102], ["O", "2g", 0, 0, 0.383], ["O", "2h", 0.5, 0.5, 0.2499], ["O", "4i", 0, 0.5, 0.0909]], "relaxed_in": "r²SCAN", "starting_structure": "a calculated one from the Materials Project"}, "ground_state": {"method": "r²SCAN", "program": "our DFT code", "energy_above_hull_meV_per_atom": 15, "band_gap_eV": 0.5, "band_gap_with_spin_orbit_eV": 0.46, "magnetic_order_without_4f_moments": "antiferromagnetic"}, "notes_on_the_results": {"notes": ["With 2% less and more volume (steps of 0.02 in ln V), and the shape and atoms relaxed, in the same magnetic order, the pressure changes by +2.39 and −2.16 GPa, which is a bulk modulus of 114 GPa. Each 1% of volume changes a by 0.29% and c by 0.42%.", "The r²SCAN gap changes by −4 meV when squeezed and by +3 meV when stretched, so dE/d ln V is 0.18 eV and dE/dP is −1.6 meV per GPa.", "The least direct gap changes by +61 meV when squeezed and by −70 meV when stretched. Those make no single slope. The squeezed side alone gives a dE/d ln V of −3.07 eV and the stretched side −3.52, and neither counts as a result.", "The integral of the spin density's size, which is 0.09 μB per atom, changes by −0.59% when squeezed and by +0.53% when stretched, so d ln m/d ln V is 0.28.", "Its elastic constants didn't settle whether the structure is mechanically stable, and these results are for it with its symmetry kept.", "A slope of under 1 eV in the volume is within the method's error, so even its sign is unsure.", "The remaining notes are on the crystal's structure and ground state.", "Another structure of this formula, one from the Materials Project in space group P2_1/c, lies 8 meV per atom below the crystal.", "The ground state's band edges weren't searched for again with spin–orbit coupling, so its gap with that may be too wide.", "Without a U, the gap in r²SCAN of a compound with moments on an open d shell can be several times too narrow."]}, "run_times": {"this_property": ["Our DFT code, r²SCAN relaxation in a fixed cell, 5 runs (32 atoms, 100 k-points, spin-polarised): from 42 s (4 steps) to 2.2 min (5 steps) on 16 vCPUs, summing to 7.1 min.", "Our DFT code, r²SCAN single point with band energies, 3 runs (32 atoms, 100 k-points, bands at 33 k-points, spin-polarised): 32 to 72 s each on 16 vCPUs, summing to 2.9 min.", "Together these used 2.7 vCPU-hours."]}}